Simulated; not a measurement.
{"formula": "K3Mo(PO4)2", "space_group": "P-3m1", "property": "Bader charges", "method": {"name": "r²SCAN+U (U = 2.7 eV on Mo), with Bader's analysis of the density", "program": "our DFT code", "known_error": "In our tests on over 100 crystals, our DFT code's and VASP's mean charges of an element differed by 0.01 e in the median, and by about 0.3 e at most, in perchlorates, where our DFT code's match a calculation with all the electrons."}, "notes": ["A Bader charge is not an oxidation state: in a salt it's usually smaller, and in an alloy it also counts how the atoms share the space.", "Our own script averages the atoms' charges, and gives any maximum of the density on a bond between two like atoms of a non-metal or metalloid to those atoms.", "The remaining notes are on the crystal's structure and ground state.", "The gap in r²SCAN+U may be too narrow, but a U on Mo or W can also open a gap in a crystal that is really a metal.", "r²SCAN+U can choose the wrong magnetic order, or give one to a crystal that really has none."], "caution": "The crystal's structure or ground state is in some doubt; see the notes after the results.", "values": {"mean_charges_e": {"K": 0.87, "Mo": 2.12, "P": 3.87, "O": -1.56}, "mean_basin_volumes_Å3": {"K": 18.4, "Mo": 12.4, "P": 2.7, "O": 15.4}}, "structure": {"cell": {"a": 5.499, "c": 7.501}, "sites": [["K", "1a", 0, 0, 0], ["K", "2d", "1/3", "2/3", 0.2779], ["Mo", "1b", 0, 0, 0.5], ["P", "2d", "1/3", "2/3", 0.7372], ["O", "2d", "1/3", "2/3", 0.9374], ["O", "6i", 0.1803, 0.8197, 0.6659]], "relaxed_in": "r²SCAN+U (U = 2.7 eV on Mo)", "starting_structure": "a calculated one from the Alexandria database"}, "ground_state": {"method": "r²SCAN+U", "program": "our DFT code", "energy_above_hull_meV_per_atom": 0, "magnetic_order": "antiferromagnetic"}, "notes_on_the_results": {"notes": ["The remaining notes are on the crystal's structure and ground state.", "A non-collinear magnetic order, of which none was calculated, is likely to be lower."]}, "run_times": {"this_property": ["Our DFT code, r²SCAN+U single point with Bader charges (28 atoms, 144 k-points, spin-polarised): 47 s on 16 vCPUs (Intel Xeon)."]}}